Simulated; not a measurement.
{"material": "amorphous SiO₂/largely crystalline HfO₂ with an oxide layer of 75% Ca and 25% P", "family": "dipole layers between amorphous silica and largely crystalline hafnia", "design": {"dopant": "P", "codopant": "Ca", "share": 75}, "added_cations_1e14_per_cm2": {"Ca": 5.44, "P": 1.81}, "method": "Learned potentials made this structure. NEP89 quenched the two films, and PET-MAD relaxed them, and then, with every mass set to 25 u, melted the middle of the stack at 5000 K, held it at 3200 K for 4.5 ps, cooled it to 1400 K in 9 ps and then to 100 K, and relaxed it. r²SCAN at 500 eV (PAW, Γ point, dipole correction) then relaxed it for up to 12 steps, towards 0.12 eV/Å. Atoms tagged 0 stayed where the potentials put them, and those tagged 2 moved as one body. The undoped stacks' and crystalline oxides' values were calculated beforehand in the DFT code, with the same PAW files. A threshold shift is the vacuum step of a blank, which is the same stack with a layer of HfO₂, less this stack's. In trials with P alone, no chain of bonds joined the silica to the hafnia in 3 of 16 cells. The shift of such a cell is that of two separate faces with the oxide between them, and not of a bonded gate stack.", "check_against_measurements": "This method missed its check: for six elements, differences between mean shifts were 0.32 V off, where 0.25 was allowed and predicting no change gives 0.44. That supports a large change's direction, and not its size. The other quantities are unchecked. No measured shift was compared for Ca. No measured shift was compared for P.", "limits": "There is no silicon channel, gate metal or fixed charge, and the layer was put at the interface by hand. The potentials have no explicit long-range electrostatics. PET-MAD's energies favour large dipoles more than r²SCAN's do, so it probably exaggerates differences between layers. The slab's free faces can set its gap. The melt's height is fixed by an assumed volume for each oxide, which the added thickness mostly repeats.", "note": "This is one small glass. Its step scatters from glass to glass by 0.6 to 1.2 V, depending on the layer, so only the mean of many is a prediction. A state's shares are as the DFT code divides it among the atoms, and another division would give other shares.", "zero_of_the_shifts": "The blank only adds HfO₂ to HfO₂, which should shift nothing, yet its vacuum step lies 0.26 ± 0.05 V from that of the stack with no layer, for an unknown cause. So the zero of these shifts is unsure by about that much, and those from the blank were mostly more negative than the measured ones.", "threshold_shift_of_all_cells_V": {"mean": -0.69, "standard_error": 0.088, "cells": 128, "mean_from_the_stack_with_no_layer": -0.425}, "r2SCAN": {"vacuum_step_hafnia_less_silica_eV": -0.513, "slab_gap_eV": 3.153, "highest_filled_state_shares": {"Si": 0.0, "O": 0.95, "Hf": 0.05, "Ca": 0.0, "P": 0.0}, "lowest_empty_state_shares": {"Si": 0.0, "O": 0.41, "Hf": 0.59, "Ca": 0.0, "P": 0.0}, "threshold_shift_V": -0.647, "largest_force_left_eV_per_angstrom": 0.145, "dopants": {"Ca": {"effective_coordination_number": 5.64, "oxygen_bond_angstrom": 2.373, "share_of_its_oxygens_on_Si": 0.62, "share_of_its_oxygens_on_Hf": 0.54}, "P": {"effective_coordination_number": 3.99, "oxygen_bond_angstrom": 1.542, "share_of_its_oxygens_on_Si": 0.0, "share_of_its_oxygens_on_Hf": 0.75}}, "Si_O_Si_bridges": 41, "oxygens_on_one_Si": 13, "O_O_bonds": 0}, "structure_from_the_learned_potentials": {"cell_angstrom": [10.5, 10.5, 29.0], "elements": "Si Si O O Si O Si O Si Si O O O O O O Si O O Si O O Si O O O O O Si O O O O Si O O Si Si O O Si O Si Si O O Si Si O O O O O O Si O O O O O O O Si O O Si O Si Si O O Si O O O O O O Hf O Hf O O O Hf O O O O O O O Hf O O Hf O O O Hf O Hf Hf Hf Hf O Hf O Hf Hf O Hf O O O O O Hf O O Hf Hf O O Hf Hf O O O O O O O O O Hf Hf O O O Hf O Hf Hf Ca O Ca O P Ca O O Ca O O Ca O O Ca O O O P", "tags": "0101000011100001110111100100111111100110000111000101011000111001111011102221111221112111112212221111212212212112212121122121211112111222112111121111111111111111111", "positions_angstrom": [[4.026, 0.804, 6.018], [9.776, 2.676, 13.627], [7.85, 9.579, 5.172], [9.857, 2.841, 11.959], [6.425, 9.243, 5.929], [7.815, 1.216, 8.385], [9.622, 6.257, 5.847], [5.628, 2.714, 8.665], [4.31, 7.699, 10.432], [1.265, 1.39, 15.68], [8.233, 2.237, 14.011], [0.784, 2.546, 5.327], [5.471, 4.987, 5.378], [0.204, 5.222, 5.146], [9.85, 6.064, 7.466], [7.846, 7.041, 9.666], [6.887, 2.001, 9.469], [1.741, 10.419, 9.698], [6.724, 6.075, 7.439], [6.464, 6.492, 8.958], [10.172, 4.448, 9.591], [6.032, 5.237, 9.901], [4.907, 4.947, 11.051], [9.876, 7.841, 5.5], [8.093, 5.905, 5.337], [3.944, 6.233, 11.082], [2.8, 4.302, 5.266], [1.184, 4.244, 7.339], [9.185, 3.941, 10.856], [5.643, 4.634, 12.423], [1.606, 6.12, 9.124], [2.768, 2.231, 8.694], [2.52, 4.046, 12.633], [4.084, 3.197, 8.707], [8.695, 5.157, 11.767], [3.598, 0.368, 7.551], [8.024, 10.09, 8.295], [1.404, 7.394, 10.099], [1.946, 1.744, 11.405], [4.524, 2.376, 5.862], [1.084, 0.961, 5.63], [5.212, 10.276, 5.545], [9.383, 9.387, 5.742], [0.088, 8.372, 12.47], [1.726, 10.332, 16.044], [6.255, 1.111, 10.587], [1.238, 4.073, 5.728], [2.177, 0.593, 8.34], [4.113, 4.438, 7.519], [5.211, 7.516, 9.078], [6.049, 7.687, 5.531], [3.145, 10.032, 12.124], [2.629, 0.649, 5.149], [8.334, 9.549, 9.761], [3.087, 2.783, 11.865], [6.734, 9.429, 7.532], [9.28, 9.691, 7.347], [1.032, 0.646, 7.218], [7.891, 3.124, 10.198], [3.936, 3.683, 10.4], [10.477, 8.01, 9.559], [10.432, 10.447, 5.048], [4.257, 4.004, 5.961], [0.061, 8.006, 13.999], [1.073, 7.216, 11.708], [1.888, 0.118, 11.346], [9.086, 8.093, 11.774], [0.467, 5.274, 8.359], [8.96, 8.131, 10.141], [2.813, 8.195, 9.995], [0.57, 9.845, 11.945], [6.55, 6.152, 5.844], [5.464, 9.91, 23.14], [7.93, 8.491, 21.797], [2.915, 10.034, 23.253], [8.597, 0.546, 16.315], [4.787, 0.056, 14.94], [0.241, 1.39, 21.235], [5.786, 2.734, 17.467], [10.438, 10.061, 23.296], [9.766, 1.487, 22.943], [5.41, 8.072, 14.14], [0.052, 8.213, 21.1], [7.286, 2.27, 18.793], [9.533, 4.824, 22.81], [9.626, 3.3, 19.098], [0.338, 8.294, 18.023], [2.474, 7.21, 16.865], [6.073, 0.648, 17.026], [7.079, 6.756, 19.695], [3.026, 6.691, 23.181], [7.954, 4.639, 21.626], [3.766, 0.411, 16.597], [0.53, 3.15, 23.089], [8.399, 6.516, 23.271], [6.686, 10.095, 21.57], [7.981, 8.684, 17.983], [2.717, 2.041, 15.454], [5.62, 4.241, 18.905], [3.987, 5.188, 19.428], [5.494, 1.435, 21.334], [5.897, 8.216, 18.733], [4.169, 8.373, 22.691], [1.859, 3.146, 21.564], [4.926, 9.805, 13.039], [2.682, 8.4, 21.277], [1.571, 10.097, 21.647], [1.739, 3.194, 19.524], [4.221, 1.187, 22.944], [0.485, 1.393, 19.034], [9.355, 5.967, 19.008], [9.591, 8.166, 22.848], [0.339, 6.576, 23.152], [3.956, 9.378, 17.976], [2.76, 4.938, 21.336], [9.494, 0.074, 19.211], [5.747, 1.877, 23.952], [7.819, 4.393, 19.036], [6.553, 9.986, 19.541], [8.617, 3.096, 23.652], [6.895, 6.465, 21.753], [7.817, 0.396, 18.165], [8.005, 1.006, 22.222], [0.592, 1.82, 17.121], [4.289, 5.074, 22.845], [0.487, 4.761, 18.947], [7.51, 4.392, 17.198], [5.259, 5.248, 21.14], [4.207, 7.071, 19.079], [3.445, 3.151, 23.014], [1.642, 10.195, 19.529], [5.399, 8.381, 21.042], [4.31, 2.12, 12.637], [5.518, 6.903, 23.127], [2.699, 1.282, 21.422], [1.652, 6.601, 21.582], [9.344, 8.001, 19.186], [0.266, 4.914, 21.182], [5.977, 4.43, 23.631], [4.014, 1.995, 17.755], [6.969, 0.764, 15.098], [1.784, 6.397, 19.503], [2.376, 8.306, 18.606], [6.806, 2.944, 22.712], [6.594, 2.368, 12.3], [5.879, 7.664, 16.669], [3.974, 3.596, 14.451], [6.622, 0.256, 13.173], [6.481, 7.84, 15.257], [1.014, 5.517, 13.472], [0.983, 5.18, 17.038], [10.01, 4.117, 14.306], [7.887, 4.391, 15.093], [6.03, 2.754, 15.433], [7.233, 6.568, 14.78], [7.176, 6.623, 12.423], [3.416, 4.922, 17.455], [0.289, 1.567, 14.358], [9.974, 9.138, 15.901], [7.442, 9.052, 15.219], [2.614, 5.399, 15.127], [5.253, 8.435, 11.496], [2.381, 5.702, 16.592]]}, "structure_after_r2SCAN": {"cell_angstrom": [10.5, 10.5, 29.0], "elements": "Si Si O O Si O Si O Si Si O O O O O O Si O O Si O O Si O O O O O Si O O O O Si O O Si Si O O Si O Si Si O O Si Si O O O O O O Si O O O O O O O Si O O Si O Si Si O O Si O O O O O O Hf O Hf O O O Hf O O O O O O O Hf O O Hf O O O Hf O Hf Hf Hf Hf O Hf O Hf Hf O Hf O O O O O Hf O O Hf Hf O O Hf Hf O O O O O O O O O Hf Hf O O O Hf O Hf Hf Ca O Ca O P Ca O O Ca O O Ca O O Ca O O O P", "tags": "0101000011100001110111100100111111100110000111000101011000111001111011102221111221112111112212221111212212212112212121122121211112111222112111121111111111111111111", "positions_angstrom": [[4.026, 0.804, 6.018], [10.177, 2.874, 13.373], [7.85, 9.579, 5.172], [10.099, 2.946, 11.71], [6.425, 9.243, 5.929], [7.815, 1.216, 8.385], [9.622, 6.257, 5.847], [5.628, 2.714, 8.665], [4.338, 7.927, 10.216], [1.677, 1.681, 15.338], [8.635, 2.592, 13.814], [0.784, 2.546, 5.327], [5.471, 4.987, 5.378], [0.204, 5.222, 5.146], [9.85, 6.064, 7.466], [7.868, 7.087, 9.654], [6.847, 1.957, 9.476], [1.69, 10.525, 9.72], [6.724, 6.075, 7.439], [6.476, 6.549, 8.927], [10.098, 4.566, 9.572], [6.011, 5.347, 9.913], [4.799, 5.143, 11.0], [9.876, 7.841, 5.5], [8.093, 5.905, 5.337], [3.948, 6.508, 10.985], [2.8, 4.302, 5.266], [1.184, 4.244, 7.339], [9.17, 3.961, 10.8], [5.53, 4.896, 12.39], [1.622, 6.14, 9.079], [2.789, 2.244, 8.681], [2.8, 4.198, 12.539], [4.086, 3.222, 8.695], [8.435, 4.978, 11.816], [3.598, 0.368, 7.551], [8.024, 10.09, 8.295], [1.466, 7.513, 9.917], [2.045, 1.875, 11.419], [4.524, 2.376, 5.862], [1.084, 0.961, 5.63], [5.212, 10.276, 5.545], [9.383, 9.387, 5.742], [0.219, 8.462, 12.381], [2.187, 10.69, 15.854], [6.118, 1.084, 10.58], [1.238, 4.073, 5.728], [2.177, 0.593, 8.34], [4.113, 4.438, 7.519], [5.219, 7.557, 8.892], [6.049, 7.687, 5.531], [3.312, 10.174, 11.953], [2.629, 0.649, 5.149], [8.339, 9.581, 9.769], [3.24, 2.866, 11.813], [6.734, 9.429, 7.532], [9.28, 9.691, 7.347], [1.032, 0.646, 7.218], [7.893, 3.056, 10.169], [3.929, 3.828, 10.318], [10.505, 8.079, 9.416], [10.432, 10.447, 5.048], [4.257, 4.004, 5.961], [0.31, 8.026, 13.886], [1.219, 7.389, 11.534], [1.971, 0.246, 11.348], [9.225, 8.104, 11.7], [0.467, 5.274, 8.359], [9.023, 8.169, 10.081], [2.844, 8.333, 9.67], [0.657, 9.976, 11.972], [6.55, 6.152, 5.844], [5.927, 10.532, 22.691], [8.393, 9.113, 21.349], [3.378, 10.656, 22.804], [9.093, 0.962, 15.961], [5.284, 0.488, 14.467], [0.719, 2.028, 20.803], [6.308, 3.291, 16.966], [10.9, 10.684, 22.847], [10.229, 2.109, 22.494], [5.972, 8.591, 13.598], [0.49, 8.786, 20.65], [7.781, 2.84, 18.357], [9.996, 5.447, 22.362], [10.142, 3.869, 18.648], [0.717, 8.819, 17.705], [2.953, 7.847, 16.434], [6.531, 1.18, 16.62], [7.598, 7.428, 19.279], [3.489, 7.314, 22.732], [8.417, 5.261, 21.178], [4.291, 0.914, 16.12], [0.992, 3.772, 22.641], [8.862, 7.139, 22.822], [7.149, 10.718, 21.121], [8.426, 9.259, 17.561], [3.098, 2.306, 14.931], [6.103, 4.807, 18.42], [4.479, 5.752, 18.99], [5.957, 2.057, 20.886], [6.286, 8.856, 18.266], [4.632, 8.996, 22.243], [2.322, 3.768, 21.115], [5.354, 10.484, 12.386], [3.145, 9.023, 20.828], [2.034, 10.719, 21.198], [2.229, 3.823, 19.07], [4.684, 1.809, 22.495], [0.932, 2.012, 18.614], [9.793, 6.488, 18.515], [10.054, 8.788, 22.399], [0.802, 7.199, 22.703], [4.454, 9.961, 17.614], [3.222, 5.561, 20.888], [9.944, 0.718, 18.854], [6.21, 2.5, 23.503], [8.301, 4.913, 18.558], [7.004, 10.585, 19.113], [9.08, 3.719, 23.203], [7.358, 7.088, 21.305], [8.306, 0.955, 17.782], [8.468, 1.629, 21.774], [1.043, 2.344, 16.688], [4.752, 5.696, 22.397], [0.974, 5.378, 18.477], [8.0, 4.878, 16.712], [5.744, 5.834, 20.691], [4.687, 7.628, 18.659], [3.908, 3.773, 22.566], [2.095, 10.802, 19.1], [5.837, 9.006, 20.6], [4.556, 2.17, 12.388], [5.98, 7.525, 22.679], [3.162, 1.905, 20.974], [2.115, 7.223, 21.134], [9.677, 8.492, 18.835], [0.723, 5.537, 20.72], [6.44, 5.052, 23.183], [4.481, 2.653, 17.098], [7.461, 1.078, 14.719], [2.247, 7.004, 19.047], [2.775, 8.935, 18.171], [7.269, 3.566, 22.264], [6.82, 2.911, 12.285], [6.265, 8.27, 16.197], [4.325, 4.052, 14.306], [7.169, 0.693, 12.805], [6.92, 8.333, 14.802], [1.442, 5.837, 13.332], [1.454, 5.822, 16.539], [10.529, 4.321, 13.973], [8.401, 4.856, 14.586], [6.445, 3.283, 14.934], [7.592, 6.987, 14.427], [7.022, 6.896, 12.209], [3.867, 5.536, 17.032], [0.657, 1.716, 14.037], [10.311, 9.478, 15.641], [7.975, 9.467, 14.805], [3.18, 6.03, 14.717], [5.344, 8.765, 11.12], [2.874, 6.349, 16.167]]}, "run_times": ["melt and quench of 2 cells with the learned potential PET-MAD, 64 runs (163 atoms): 2,156 to 5,299 s each on 4 vCPUs (AMD EPYC, Intel Xeon).", "r²SCAN relaxation, 128 runs (163 atoms): 114 to 1,486 s each on 16 vCPUs (AMD EPYC, Intel Xeon).", "HSE06 single point, 4 runs (163 atoms): 415 to 686 s each on 16 vCPUs (AMD EPYC, Intel Xeon)."]}